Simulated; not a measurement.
{"fragment": "Ti(CH3NCH2)", "formula": "TiC2H5N", "face": "C49-TiSi₂(021)", "about": "Part of a network of reactions for the thermal atomic layer deposition of TiSi2 on itself. The slab was cut from the crystal at rev-vdW-DF2's lattice (a = 3.537, b = 13.585, c = 3.572 Å), and is 8.6 Å thick, with its lowest 56% of atoms held and Si outermost. In rev-vdW-DF2 it had the lowest surface energy, by only 0.1%, of 34 endings of 9 low-index faces that aren't polar, each in its smallest cell, at chemical potentials midway between those of the film's equilibria with its two neighbouring solids. In rev-vdW-DF2's tests of this slab with Cl, CO and an adatom, a finer k-mesh than the energies' moved an energy of adsorption by up to 0.010 eV (0.7%), a wider cell (where the site was the same) by 0.01 eV (0.8%), and more held layers by 0.04 eV (3.3%), where the percentages are of those energies' mean size. By rev-vdW-DF2's static energies this ending would take up more Si even at the film's Si-poor limit, so a lone fragment here binds to a face that would probably be partly covered. The solid TiSi2 of a cycle's reactions is the usual form, against which this one's static energy is -0.015 eV an atom in rev-vdW-DF2. The film is taken to be this form of the crystal, though it may grow in another, or be amorphous.", "method": "Plane-wave PAW DFT. rev-vdW-DF2 made the structures and vibrations, from starts that learned potentials proposed, and r²SCAN+rVV10, optB88-vdW and RPBE are single points on those structures. optB88-vdW is close kin to rev-vdW-DF2, so their agreement shows little, and RPBE has no dispersion, so it binds large fragments too weakly. A star marks what is adsorbed. Each fragment is alone in its cell on a clean face, where a film that grows is crowded and rough. Energies are electronic, with no zero-point energy unless they say so. The slab is Ti30Si60, with its lowest 50 atoms held, in a cell of 1.36 nm² by 27.5 Å, with a dipole correction. Its k-mesh is 2×2 shifted for structures and 3×3 for energies, which are extrapolated from a Gaussian smearing of 0.2 eV. Each energy had a search for lower electronic states. rev-vdW-DF2's also tested for a magnet, and the other methods have spin only where it found one. Free molecules and solids were relaxed in rev-vdW-DF2 too, in cells and meshes of their own, and each method has one cutoff for them and the slab. Atoms count as bonded within 1.22 times the sum of their covalent radii plus 0.1 Å, and hollows of different stacking aren't told apart. Wavenumbers are with the slab held still, so by the reduced mass the stretch of a bond to one of its atoms is too low, by up to about half where that atom is much the lighter.", "search": "The learned potential PET-MAD relaxed 112 starts, which were made by docking it at random sites. It then tried 64 changes to the lowest. Another learned potential relaxed 144 more starts. DFT relaxed 5 of the proposed structures.", "known_errors": ["Against 9 binding energies of H, O and small molecules on Ru, Rh and Ir, derived from measurements, the mean absolute error was 0.33 eV (29% of the mean size) in rev-vdW-DF2, 0.49 (43%) in r²SCAN+rVV10, 0.33 (29%) in optB88-vdW and 0.29 (25%) in RPBE. In rev-vdW-DF2, all of them were too strong. RPBE's error is mostly that of NH₃ and two alkanes, which it binds too weakly or not at all. In rev-vdW-DF2, 7 differences between them of over 0.2 eV (0.61 on average) were 25% off, and 100% had the right sign. So rev-vdW-DF2 missed our pass mark (0.2 eV and 25%, with differences under 50% off and 85% right in sign). Trends between faces are barely tested. No measured case had a halogen, a precursor or a large ligand, or was on Mo or a compound.", "In all 26 whole reactions that were checked against tabulated enthalpies (of metal halides, carbonyls and RuO₄), all four methods put the way from the gaseous precursor to the film too far uphill, by a mean 1.6 to 1.9 eV a molecule (47% to 57% of the mean size). Their spread doesn't show this error, and how it's shared among the steps is unknown.", "A random 75 early fragments were searched again, about three times as hard and from another seed. In rev-vdW-DF2 that found a state over 0.1 eV lower (3% of a mean formation energy) in 6 of them, by at most 0.8 eV. The larger ones among them had had about 50 to 65 starts on PET-MAD, where later ones have 112."], "first_starts_that_became_something_else_on_PET-MAD": {"Ti* + CH3NCH2*": 1}, "formation_energy_eV": {"reaction": "Ti(solid) + 2 CH4(g) + NH3(g) → Ti(CH3NCH2)* + 3 H2(g)", "rev-vdW-DF2": 0.55, "r²SCAN+rVV10": 0.65, "optB88-vdW": 0.51, "RPBE": 1.35, "range": "0.84 eV, 110% of their mean size (0.14 eV without RPBE)", "signs": "agree"}, "in_rev-vdW-DF2": {"bonded": "Ti to 4 Si and 2 Ti; C to 1 Si", "bonds_to_the_slab_Å": {"Ti1–Si(s)": [2.54, 2.54, 2.68, 2.85], "Ti1–Ti(s)": [2.84, 2.84], "C2–Si(s)": [1.94]}, "own_bonds_Å": {"C2–H3": 1.11, "C2–H4": 1.11, "Ti1–N5": 1.92, "C2–N5": 1.46, "N5–C6": 1.45, "C6–H7": 1.11, "C6–H8": 1.1, "C6–H9": 1.11}, "bader_charge_e": 0.23, "bader_charges_e": {"Ti1": 1.25, "C2": -0.27, "H3": 0.01, "H4": 0.01, "N5": -1.12, "C6": 0.34, "H7": 0.01, "H8": -0.01, "H9": 0.01}, "work_function_eV": {"clean": 4.95, "with_it": 4.44}, "d_band_centre_of_the_bonded_atoms_when_clean_eV": 1.01, "largest_move_of_a_slab_atom_Å": 0.17, "poses_and_their_eV_above_it_on_the_structures_mesh": [["Ti to 4 Si and 2 Ti; C to 1 Si", 0.0], ["Ti to 4 Si and 2 Ti; C to 1 Si", 0.21], ["Ti to 4 Si and 2 Ti; C to 1 Ti; N to 1 Si", 0.22], ["Ti to 4 Si and 2 Ti; C to 1 Si; N to 1 Ti", 0.27], ["Ti to 4 Si and 2 Ti", 0.35]], "structure_Å": "Ti1 0.00 0.00 0.72; C2 1.71 1.97 2.07; H3 2.70 1.73 2.51; H4 1.34 2.91 2.51; N5 0.76 0.88 2.25; C6 0.46 0.53 3.62; H7 1.37 0.22 4.16; H8 -0.27 -0.30 3.67; H9 0.02 1.40 4.16; Si(s) -0.39 -0.45 -1.89; Ti(s) 2.16 -0.24 -1.11; Ti(s) -0.54 2.10 -1.11; Si(s) 0.48 -2.30 -0.27; Si(s) -2.34 0.15 -0.27; Si(s) 1.83 2.10 0.14"}, "run_times": ["a search for a fragment's poses with the learned potential PET-MAD (99 atoms): 651 s on 16 vCPUs (Intel Xeon).", "relaxations with a learned potential, and not DFT (99 atoms): 36 s on one shared H100.", "rev-vdW-DF2 relaxation of a slab, 6 runs (90 to 99 atoms): 52 to 642 s each on 16 vCPUs (AMD EPYC, Intel Xeon).", "rev-vdW-DF2 single point on a slab, with a search for lower electronic states, 3 runs (90 to 99 atoms): 22 to 720 s each on 16 vCPUs (AMD EPYC, Intel Xeon).", "r²SCAN+rVV10 single point on a slab, with a search for lower electronic states, 2 runs (90 to 99 atoms): 124 to 240 s each on 16 vCPUs (AMD EPYC, Intel Xeon).", "optB88-vdW single point on a slab, with a search for lower electronic states, 2 runs (90 to 99 atoms): 59 to 68 s each on 16 vCPUs (AMD EPYC, Intel Xeon).", "RPBE single point on a slab, with a search for lower electronic states, 2 runs (90 to 99 atoms): 38 to 88 s each on 16 vCPUs (AMD EPYC).", "rev-vdW-DF2 force constants of an adsorbate by finite differences in the DFT code, 2 runs (99 atoms): 712 to 845 s each on 16 vCPUs (Intel Xeon)."]}